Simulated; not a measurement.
{"formula": "VO2", "space_group": "Pnma", "property": "barrier to an ion's migration", "of": {"ion": "O", "charge": -2, "mechanism": "vacancy", "path": "the easiest"}, "method": {"name": "r²SCAN+U (U = 1 eV on V) in a supercell, on paths from nudged elastic bands in the learned potential PET-OMat", "program": "The DFT code, with UPET 0.3.1 and ASE 3.30 for the paths", "known_error": "For doubly charged ions in magnets we have compared only two barriers with measurements, and r²SCAN+U was within the measured range for Co in CoO, and 0.4 eV above it for Ni in NiO, where half of that came from a saddle that ended in a higher electronic state."}, "notes": ["The barrier is the least energy, above the lowest form of one isolated vacancy, at which the hops that were found join into an endless path. The energy to make the vacancy, its binding to other defects, and zero-point motion are left out.", "The supercell has 72 atoms and repeats every 9.3 Å, with the crystal's lattice held. The vacancy is made by removing O²⁻, against a uniform background charge, so no polaron goes with it.", "The potential's own figures come from structures that the learned potential PET-OMat relaxed and DFT didn't. The potential was trained on PBE, and has no notion of charge.", "An element's sites are numbered in the order in which the structure lists them.", "The search follows a limited number of forms and hops, and can miss a lower path.", "Fixed settings of the search for hops, unless a run says otherwise: BFGS relaxes the defect's forms to 0.015 eV/Å or for 150 steps, whichever comes first. Each hop is first relaxed halfway along, in up to 5 of the roomiest ways past the atoms in between. Only hops that may bear on a barrier, and a few more, get a band, by one of those ways. Another way gets one only if its middle lies below that band's top, so a lower way can be missed. A band starts with 5 to 9 images between its ends, and has springs of 1 eV/Å² and the improved tangent. FIRE moves it to 0.3 eV/Å or for 25 steps, and then, with its top image climbing and looser limits for the others, to 0.04 eV/Å or for 80 steps. A band that passes a resting place is split there. A top image that hasn't settled is then moved on its own, by BFGS. A hop is given up if its ends relax to other places, if over 0.12 eV/Å is left on its top image, or if an atom jumps over 2.2 Å between images. In a larger cell BFGS relaxes each form and saddle to 0.01 eV/Å or for 110 steps, with a saddle kept from moving along its unstable mode, or along its band if none is found. It counts as lost there if its fastest atom's distance to one of its 4 nearest neighbours changes by over 0.3 Å. Any band still running 120 minutes into the search is stopped, and so is any relaxation at 180 minutes.", "Fixed settings of the denser bands in PET-OMat: up to 12 hops that still have no saddle, and may decide the easiest path or the barrier that was asked for, get such bands from two starts, and keep the lower. Those have 7 to 35 images between their ends, whatever number the run has set, and springs of 5 eV/Å². FIRE moves them whole for up to 250 steps, and only then do their top images climb, by BFGS. They are given up 220 minutes into the search, and in this potential the search's other two limits on time are 180 minutes longer than usual.", "Fixed settings of DFT's correction of a hop: it takes up to 10 quasi-Newton steps, which start from the potential's force constants and move no atom over 0.2 Å. They end once the next is predicted to change the energy by under 0.02 eV, or 0.06 after the last that is allowed, and that change is added. A saddle whose first forces reach 0.15 eV/Å (rms) is also tested by a step off it, if any step is left.", "The remaining notes are on the crystal's structure and ground state.", "A real form can lie above another if it is made at high pressure or temperature. DFT can also misrank two forms, as r²SCAN puts rutile above anatase, and hcp Co above bcc.", "r²SCAN+U can choose the wrong magnetic order, or give one to a crystal that really has none.", "A U can give moments to a compound with one d electron that really has none, as it does the metal SrVO₃, and VO₂, whose ions really pair."], "caution": "Some of these results are doubtful; see the notes after them.", "structure": {"cell": {"a": 9.178, "b": 3.014, "c": 4.659}, "sites": [["V", "4c", 0.1357, 0.25, 0.0287], ["O", "4c", 0.2747, 0.25, 0.714], ["O", "4c", 0.4623, 0.25, 0.3032]], "relaxed_in": "r²SCAN+U (U = 1 eV on V)", "starting_structure": "a calculated one from the Alexandria database"}, "values": {"barrier_eV": 0.5, "path_crosses_the_crystal": "along b", "hops_calculated_in_DFT": [{"between": "O2 and O2", "length_Å": 2.47, "saddle_above_the_lowest_form_eV": 0.5}], "neighbours_of_the_moving_ion": {"at_the_limiting_saddle": "2 V at 1.75 Å and 4 O at 2.41 to 2.46 Å", "nearest_other_atom_there": "V at 2.71 Å", "nearest_V_there_had_they_not_moved": "1.46 Å", "nearest_V_when_it_is_on_its_lattice_site": "3 at 1.77 to 2.05 Å"}, "by_the_learned_potential_alone": {"barrier_without_size_correction_eV": 0.76, "energies_along_the_limiting_hop_without_size_correction_eV": [0.0, 0.18, 0.57, 0.76, 0.54, 0.15, 0.01], "limiting_hop_bows_by_Å": 0.0}}, "ground_state": {"method": "r²SCAN+U", "program": "dft", "energy_above_hull_meV_per_atom": 55, "magnetic_order": "ferromagnetic"}, "notes_on_the_results": {"notes": ["As the potential relaxes it in this supercell, without DFT, the vacancy is lowest at O2. It is 0.84 eV higher at O1.", "The barrier isn't corrected for the strain between the defect and its periodic copies, which is often worth 0.1 eV. The potential's correction, from a cell of 288 atoms (15.9 Å), wasn't applied, since the potential misses r²SCAN+U's energy for a form or saddle here by over 0.2 eV. The potential's own barrier is about the same in both cells, at 0.76 and 0.73 eV. By a sum over point charges, the charge's interaction with its copies makes the barrier too high by about 0.5 eV divided by the static permittivity, which wasn't calculated.", "The supercell's net moment is 24.0 μB with the vacancy at rest, and 24.0 at the saddle. Each was started from one pattern of spins, and other states of the spins or orbitals, which weren't searched, could shift the barrier.", "On the potential's vacancy and saddle, r²SCAN+U found forces of 0.42 eV/Å (rms). Relaxing them in r²SCAN+U moved atoms by up to 0.12 Å. That took 3 steps for the vacancy and 2 steps for the saddle.", "Of 11 candidate hops, the potential has a finished band for 8. With no correction for the cell's size, it has the limiting hop's top at 0.76 eV. The lowest hops that this calculation left to the potential are one from O2 to O1, of 2.68 Å, with its top at 1.28 eV; one from O2 to O1, of 2.57 Å along ⟨102⟩, at 1.65 eV; one from O1 to O1, of 2.81 Å, at 1.87 eV. Those with no finished band include one from O2 to O1, of 3.24 Å in the ac plane, whose roughly relaxed middle lies at 2.60 eV.", "Joining hops into one network in all three directions takes 1.81 eV with a size correction, by a calculation that rests partly on structures which only the potential relaxed.", "To the potential this lattice is squeezed, with a mean pressure of 7.2 GPa, which can shift its own values. PET-OMat learned the oxides and fluorides of V with a Hubbard U. PET-OMat takes no spins as input, and learned mostly from parallel ones.", "In the supercell the potential has 0.76 eV for the saddle that limits its own easiest path, and on the same structures, with no atom moved, a second potential, MACE-MPA-0, has 0.67 eV.", "The remaining notes are on the crystal's structure and ground state.", "The crystal lies 55 meV per atom above another structure of this formula, one from our own calculations in space group P2_1/c.", "Another structure of this formula, a measured one (COD 3000344) in space group P2_1/c, lies 46 meV per atom below the crystal."]}, "run_times": {"this_property": ["The learned potential PET-OMat, relaxations and nudged elastic bands for a vacancy's hops, then single points of the smaller cell in MACE-MPA-0 (71 atoms, at least 8 paths, minima and saddles relaxed again with 287 atoms): 14 min on 16 vCPUs (AMD EPYC).", "The learned potential PET-OMat, finite-difference Hessian to precondition DFT's steps, 2 runs (71 atoms): 62 s each on 4 vCPUs (AMD EPYC).", "r²SCAN+U single point, 8 runs (71 atoms, 9 k-points, spin-polarised, charged cell): 34 s to 1.8 min each on 16 vCPUs (AMD EPYC), summing to 6.7 min.", "Together these used 5.7 vCPU-hours."]}}